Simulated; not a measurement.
{"formula": "Zn2InTaN4", "space_group": "Pmn2_1", "property": "Raman spectrum", "method": {"name": "harmonic modes at Γ, from force constants, Born charges and Raman tensors by perturbation theory in r²SCAN, with Placzek's formula for a powder's areas at 532 nm and 300 K, off resonance", "program": "The DFT code, with our own scripts for the modes, their symmetries and their areas", "known_error": "In our tests on 40 insulators, half of 110 measured Raman lines were met within 1.4%, and nine in ten within 7%; the line of largest area was the one that is measured strongest in 8 of 10 crystals (whose spectra we took from memory), and no efficiency was set against a measured one."}, "notes": ["Strongest means of largest area. Widths aren't calculated, and a narrow line may stand taller.", "Only a few kinds of bond are examined in naming a mode's motion, so it may also stretch others.", "Polar modes are given at their transverse frequencies, with only the Raman area that is scattered within about 15 cm⁻¹ of those. Their longitudinal and oblique waves scatter at other frequencies, and are left out of the lines, the total and the shares.", "Stability away from Γ wasn't calculated.", "The values leave out spin–orbit coupling.", "The remaining notes are on the crystal's structure and ground state.", "The gap in r²SCAN is typically 20 to 30% too narrow, by our tests."], "caution": "Some of these results are doubtful; see the notes after them.", "structure": {"cell": {"a": 6.777, "b": 5.769, "c": 5.419}, "sites": [["Zn", "4b", 0.249, 0.1678, 0], ["In", "2a", 0, 0.3282, 0.4992], ["Ta", "2a", 0, 0.6768, 0.0015], ["N", "2a", 0, 0.3522, 0.8986], ["N", "2a", 0, 0.6815, 0.3596], ["N", "4b", 0.2342, 0.8355, 0.8777]], "relaxed_in": "r²SCAN", "starting_structure": "a calculated one from the Alexandria database"}, "values": {"lines_allowed_by_symmetry": 45, "strongest_line_cm-1": 811, "strongest_line_percent_of_area": 31, "strongest_line_efficiency_1e-9_per_cm_per_sr": 430, "total_efficiency_1e-9_per_cm_per_sr": 1400, "lines": [{"frequency_cm-1": 87, "symmetry": "A2", "area_percent_of_strongest": 6, "kinetic_energy_and_motion": "In 51%, Ta 41%"}, {"frequency_cm-1": 102, "symmetry": "A1", "area_percent_of_strongest": 2, "kinetic_energy_and_motion": "In 49%, Zn 33%"}, {"frequency_cm-1": 111, "symmetry": "A2", "area_percent_of_strongest": "<1", "kinetic_energy_and_motion": "Zn 91%"}, {"frequency_cm-1": 112, "symmetry": "B2", "area_percent_of_strongest": 1, "kinetic_energy_and_motion": "In 62%, Ta 30%"}, {"frequency_cm-1": 120, "symmetry": "A1", "area_percent_of_strongest": 2, "kinetic_energy_and_motion": "Ta 60%, In 25%"}, {"frequency_cm-1": 130, "symmetry": "B2", "area_percent_of_strongest": 2, "kinetic_energy_and_motion": "Ta 42%, Zn 39%"}, {"frequency_cm-1": 136, "symmetry": "B1", "area_percent_of_strongest": 1, "kinetic_energy_and_motion": "Zn 59%, In 33%"}, {"frequency_cm-1": 137, "symmetry": "A2", "area_percent_of_strongest": 1, "kinetic_energy_and_motion": "Zn 92%"}, {"frequency_cm-1": 146, "symmetry": "B1", "area_percent_of_strongest": 1, "kinetic_energy_and_motion": "Zn 78%"}, {"frequency_cm-1": 159, "symmetry": "B2", "area_percent_of_strongest": "<1", "kinetic_energy_and_motion": "In 60%, Ta 33%"}, {"frequency_cm-1": 159, "symmetry": "A1", "area_percent_of_strongest": "<1", "kinetic_energy_and_motion": "In 63%, Zn 21%"}, {"frequency_cm-1": 169, "symmetry": "B1", "area_percent_of_strongest": "<1", "kinetic_energy_and_motion": "Zn 79%"}, {"frequency_cm-1": 170, "symmetry": "A2", "area_percent_of_strongest": 1, "kinetic_energy_and_motion": "Zn 89%"}, {"frequency_cm-1": 171, "symmetry": "A1", "area_percent_of_strongest": 2, "kinetic_energy_and_motion": "Zn 66%, Ta 27%"}, {"frequency_cm-1": 192, "symmetry": "B2", "area_percent_of_strongest": 1, "kinetic_energy_and_motion": "Zn 92%"}, {"frequency_cm-1": 198, "symmetry": "A2", "area_percent_of_strongest": "<1", "kinetic_energy_and_motion": "Ta 44%, In 38%"}, {"frequency_cm-1": 199, "symmetry": "A1", "area_percent_of_strongest": "<1", "kinetic_energy_and_motion": "Zn 74%, Ta 16%"}, {"frequency_cm-1": 209, "symmetry": "B2", "area_percent_of_strongest": 1, "kinetic_energy_and_motion": "Zn 68%, Ta 17%"}, {"frequency_cm-1": 220, "symmetry": "B1", "area_percent_of_strongest": 2, "kinetic_energy_and_motion": "Zn 44%, In 29%, Ta 25%"}, {"frequency_cm-1": 222, "symmetry": "A1", "area_percent_of_strongest": 5, "kinetic_energy_and_motion": "Zn 63%, Ta 18%, In 18%"}, {"frequency_cm-1": 229, "symmetry": "B2", "area_percent_of_strongest": "<1", "kinetic_energy_and_motion": "Zn 61%, In 19%, Ta 18%"}, {"frequency_cm-1": 387, "symmetry": "A2", "area_percent_of_strongest": "<1", "kinetic_energy_and_motion": "N 91%; stretches Zn–N"}, {"frequency_cm-1": 409, "symmetry": "B1", "area_percent_of_strongest": "<1", "kinetic_energy_and_motion": "N 91%; stretches Zn–N"}, {"frequency_cm-1": 433, "symmetry": "A1", "area_percent_of_strongest": 3, "kinetic_energy_and_motion": "N 91%; stretches Zn–N"}, {"frequency_cm-1": 442, "symmetry": "B2", "area_percent_of_strongest": 7, "kinetic_energy_and_motion": "N 93%; stretches Zn–N"}, {"frequency_cm-1": 454, "symmetry": "A1", "area_percent_of_strongest": 13, "kinetic_energy_and_motion": "N 92%"}, {"frequency_cm-1": 454, "symmetry": "A2", "area_percent_of_strongest": 14, "kinetic_energy_and_motion": "N 94%; stretches Zn–N"}, {"frequency_cm-1": 475, "symmetry": "B2", "area_percent_of_strongest": 1, "kinetic_energy_and_motion": "N 94%"}, {"frequency_cm-1": 478, "symmetry": "B1", "area_percent_of_strongest": "<1", "kinetic_energy_and_motion": "N 100%; stretches Zn–N"}, {"frequency_cm-1": 481, "symmetry": "A2", "area_percent_of_strongest": 6, "kinetic_energy_and_motion": "N 95%; stretches Zn–N"}, {"frequency_cm-1": 484, "symmetry": "B1", "area_percent_of_strongest": 12, "kinetic_energy_and_motion": "N 93%; stretches Zn–N"}, {"frequency_cm-1": 509, "symmetry": "B1", "area_percent_of_strongest": 1, "kinetic_energy_and_motion": "N 96%; stretches Zn–N"}, {"frequency_cm-1": 512, "symmetry": "A1", "area_percent_of_strongest": 8, "kinetic_energy_and_motion": "N 97%"}, {"frequency_cm-1": 513, "symmetry": "A2", "area_percent_of_strongest": "<1", "kinetic_energy_and_motion": "N 94%; stretches Zn–N"}, {"frequency_cm-1": 527, "symmetry": "B2", "area_percent_of_strongest": "<1", "kinetic_energy_and_motion": "N 97%; stretches Zn–N"}, {"frequency_cm-1": 535, "symmetry": "B2", "area_percent_of_strongest": 4, "kinetic_energy_and_motion": "N 96%"}, {"frequency_cm-1": 550, "symmetry": "A1", "area_percent_of_strongest": 87, "kinetic_energy_and_motion": "N 99%"}, {"frequency_cm-1": 648, "symmetry": "B1", "area_percent_of_strongest": 6, "kinetic_energy_and_motion": "N 92%; stretches Ta–N"}, {"frequency_cm-1": 648, "symmetry": "A1", "area_percent_of_strongest": 8, "kinetic_energy_and_motion": "N 93%; stretches Ta–N"}, {"frequency_cm-1": 665, "symmetry": "A1", "area_percent_of_strongest": 9, "kinetic_energy_and_motion": "N 94%; stretches Ta–N"}, {"frequency_cm-1": 672, "symmetry": "B2", "area_percent_of_strongest": 3, "kinetic_energy_and_motion": "N 93%; stretches Ta–N"}, {"frequency_cm-1": 677, "symmetry": "A2", "area_percent_of_strongest": 5, "kinetic_energy_and_motion": "N 92%; stretches Ta–N"}, {"frequency_cm-1": 710, "symmetry": "B2", "area_percent_of_strongest": 2, "kinetic_energy_and_motion": "N 94%; stretches Ta–N"}, {"frequency_cm-1": 811, "symmetry": "A1", "area_percent_of_strongest": 100, "kinetic_energy_and_motion": "N 100%; stretches Ta–N"}, {"frequency_cm-1": 815, "symmetry": "B2", "area_percent_of_strongest": "<1", "kinetic_energy_and_motion": "N 99%; stretches Ta–N"}], "optical_modes_by_where_symmetry_allows_them": {"Raman": "10A2", "Raman and infrared": "13A1 + 9B1 + 13B2"}, "mean_electronic_permittivity": 6.15}, "ground_state": {"method": "r²SCAN", "program": "dft", "energy_above_hull_meV_per_atom": 0, "magnetic_order": "none"}, "notes_on_the_results": {"notes": ["The line at 550 cm⁻¹ is 87% as strong as the strongest, so a small error could make them change places.", "In the vibration at 811 cm⁻¹, with the largest move of an atom taken as 0.1 Å, the first-order changes of length include +0.09 to +0.10 Å for Ta–N (1.94 to 1.95 Å long), −0.04 to −0.03 Å for Zn–N (2.03 to 2.07 Å long) and −0.04 to −0.03 Å for In–N (2.14 to 2.17 Å long, and changing most at 2.14).", "For the three strongest lines, the sites with at least 15% of the kinetic energy are: N3 (56%), N1 (23%) and N2 (21%) in the A1 line at 811 cm⁻¹; N3 (83%) in the A1 line at 550 cm⁻¹; N3 (70%) and N2 (23%) in the A2 line at 454 cm⁻¹. An element's sites are numbered in the structure's order.", "With a least direct gap of only 2.31 eV in r²SCAN, the Raman strengths are rough, and in our test a gap of 1.2 eV gave ZnO the wrong strongest line. They grow fast as a gap narrows, so any error in the gap shows in them, and a laser of 2.33 eV that is near the real gap, or above it, gives other strengths, by resonance."]}, "run_times": {"this_property": ["r²SCAN DFPT Γ-point phonons, permittivity and Born charges with their ground state (16 atoms, 72 k-points, further k-points of its own for the field's response): 72 s on 16 vCPUs (Intel Xeon).", "r²SCAN DFPT Raman tensors and χ⁽²⁾ with their ground state (16 atoms, 80 k-points, 150-point k-mesh for the density and further k-points of its own for the field's response): 2.8 min on 16 vCPUs (Intel Xeon).", "Together these used 64 vCPU-minutes."]}}